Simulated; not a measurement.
{"formula": "RbAgMoO4", "space_group": "P2_1/m", "property": "Bader charges", "method": {"name": "r²SCAN, with Bader's analysis of the density", "program": "our DFT code", "known_error": "In our tests on over 100 crystals, our DFT code's and VASP's mean charges of an element differed by 0.01 e in the median, and by about 0.3 e at most, in perchlorates, where our DFT code's match a calculation with all the electrons."}, "notes": ["A Bader charge is not an oxidation state: in a salt it's usually smaller, and in an alloy it also counts how the atoms share the space.", "Our own script averages the atoms' charges, and gives any maximum of the density on a bond between two like atoms of a non-metal or metalloid to those atoms.", "The remaining notes are on the crystal's structure and ground state.", "r²SCAN puts Cu's and Ag's filled d levels too high, so such a compound's gap is typically 0.8 to 1.5 eV too narrow, and can close."], "structure": {"cell": {"a": 6.227, "b": 6.648, "c": 6.965, "beta": 110.16}, "sites": [["Rb", "2e", 0.2219, 0.25, 0.4994], ["Ag", "2e", 0.4402, 0.25, 0.0839], ["Mo", "2e", 0.8031, 0.25, 0.877], ["O", "2e", 0.0796, 0.25, 0.8572], ["O", "2e", 0.817, 0.25, 0.1371], ["O", "4f", 0.3511, 0.5369, 0.2514]], "relaxed_in": "r²SCAN", "starting_structure": "a calculated one from the Alexandria database"}, "values": {"mean_charges_e": {"Rb": 0.9, "Ag": 0.7, "Mo": 2.66, "O": -1.06}, "mean_basin_volumes_Å3": {"Rb": 27.3, "Ag": 21.3, "Mo": 11.1, "O": 17.7}}, "ground_state": {"method": "r²SCAN", "program": "our DFT code", "energy_above_hull_meV_per_atom": 33, "magnetic_order": "none"}, "notes_on_the_results": {"notes": ["The basins leave out 3% of the cell, where the density is under 0.001 electrons per bohr³."]}, "run_times": {"this_property": ["Our DFT code, r²SCAN single point with Bader charges (14 atoms, 150 k-points): 48 s on 4 vCPUs (Intel Xeon)."]}}